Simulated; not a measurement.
{"formula": "Mn3F8", "space_group": "Cc", "property": "refractive index and optical absorption", "method": {"name": "r²SCAN+U+rVV10 by independent particles, moved to HSE06's gap, without excitons, local fields, phonons or spin–orbit coupling", "program": "dft", "known_error": "We have no test on magnets, and in our tests on 54 other crystals with direct gaps over 1.2 eV, it missed the refractive index measured below the gap by 3% on average."}, "notes": ["In a magnet one shift for all transitions is crude, and those within an ion's own shell, which colour many such crystals, are missing. Local fields would lower the index and the absorption most for light polarised perpendicular to its layers. In our tests on four layered semiconductors, that index less the one within the layers was 0.2 to 0.6 too high, so a large birefringence may be half the real one, and a small one many times too small or of the wrong sign.", "The onsets share the error of HSE06's gap. In our tests on 44 magnetic insulators of 3d metals, HSE06 missed the measured gap, mostly an edge of absorption, by 0.7 eV on average, and was usually too wide.", "Coordinates of k are in the reciprocal axes of the conventional cell.", "The remaining notes are on the crystal's structure and ground state.", "In our tests on five chlorides and bromides, the gap in r²SCAN with a U was up to 1.5 eV too narrow. We have tested no fluoride, whose gap may be several eV too narrow.", "r²SCAN+U+rVV10 can choose the wrong magnetic order, or give one to a crystal that really has none."], "caution": "The crystal's structure or ground state is in some doubt; see the notes after the results.", "structure": {"cell": {"a": 6.592, "b": 10.834, "c": 8.061, "beta": 91.15}, "sites": [["Mn", "4a", -0.0022, 0.0845, -0.0075], ["Mn", "4a", 0, 0.4172, 0.5], ["Mn", "4a", 0.2506, 0.1679, 0.5139], ["F", "4a", 0.0275, 0.0547, 0.6244], ["F", "4a", 0.0441, 0.2405, 0.3965], ["F", "4a", 0.229, 0.1535, 0.0864], ["F", "4a", 0.2593, -0.0247, 0.8769], ["F", "4a", 0.2551, 0.318, 0.6377], ["F", "4a", 0.2643, 0.4836, 0.3987], ["F", "4a", 0.4611, 0.2711, 0.374], ["F", "4a", 0.4563, 0.09, 0.6315]], "relaxed_in": "r²SCAN+U+rVV10 (U = 1.7 eV on Mn)", "starting_structure": "a calculated one from the Materials Project"}, "values": {"refractive_index_at_long_wavelengths": 1.58, "electronic_permittivity": 2.49, "refractive_index_at_589_nm": 1.61, "refractive_index_at_589_nm_by_polarisation": {"at 21° from c": 1.49, "along b": 1.65, "at 22° from a": 1.68}, "birefringence_at_long_wavelengths": 0.164, "birefringence_at_589_nm": 0.194, "abbe_number": 18, "onset_of_direct_absorption_at_1_per_μm_eV": 3.05, "onset_above_band_gap_eV": 0.07, "onset_of_direct_absorption_at_10_per_μm_eV": 3.35, "direct_absorption_at_589_nm_per_μm": 0, "efficiency_of_an_ideal_solar_cell_0.5_μm_thick_by_direct_absorption_percent": 3.3}, "ground_state": {"method": "r²SCAN+U+rVV10", "program": "dft", "energy_above_hull_meV_per_atom": 99, "magnetic_order": "ferromagnetic", "kind_of_order_is_decided_in_this_method": false}, "notes_on_the_results": {"notes": ["Every transition is moved up by 1.48 eV, which makes the least direct gap 3.05 eV, as in HSE06. The band gap in HSE06 is 2.99 eV, and without phonons nothing is absorbed between the two.", "The transition across r²SCAN+U+rVV10's least direct gap, at the zone-boundary point k = (0, 1, 0), is forbidden or nearly so: its Kane energy 2|p|²/m is under 0.01 eV. No transition at that point up to 3.0 eV higher has a mean Kane energy of 1 eV.", "The polarisations' onsets lie close together: their spread, from where one reaches 1 per μm to where all do, is 0.04 eV.", "Up to 10 eV, the mean ε₂, smoothed by 0.1 eV, has 5 peaks, of which the lowest in energy and the most prominent are 0.67 at 3.4 eV, 0.70 at 3.9 eV, 1.2 at 6.7 eV and 2.1 at 8.0 eV.", "Sunlight (AM1.5G) offers 1.9 mA/cm² above the band gap of 2.99 eV, of which a film 500 nm thick on a mirror, with no reflection at its front, absorbs 1.3 by direct transitions. With only the radiative loss of a perfect absorber with that gap, a film's efficiency would be 3.3%.", "The remaining notes are on the crystal's structure and ground state.", "The magnetic order is undecided, since the lowest states are too close to rank with confidence."]}, "run_times": {"this_property": ["HSE06 single point (22 atoms, 24 k-points, spin-polarised): 44 s on 16 vCPUs (AMD EPYC).", "r²SCAN+U+rVV10 single point with independent-particle optics (22 atoms, 144 k-points, 36-point k-mesh for the optics, 208 bands, k·p interpolation between the k-points, spin-polarised): 74 s on 16 vCPUs (AMD EPYC).", "r²SCAN+U+rVV10 single point with independent-particle optics (22 atoms, 144 k-points, 1 k-point for the optics, 61 empty bands, spin-polarised): 1.7 min on 16 vCPUs (AMD EPYC).", "Together these used 59 vCPU-minutes."]}}